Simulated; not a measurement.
{"formula": "YSc2P3", "space_group": "Immm", "property": "orbital make-up of the electronic states", "method": {"name": "r²SCAN, with Löwdin's projections of the states", "program": "our DFT code", "known_error": "In our tests on 61 crystals, our DFT code and VASP agreed within 0.05 eV on a centre and 1 point on a share nine times in ten, but another choice of orbitals often changes a share by 10 to 60% of itself, and typically moves a centre by 0.1 eV, or by 0.3 for an early metal's d and 0.7 for a metal's p."}, "notes": ["Our DFT code projects the states on free atoms' orbitals, made orthogonal by Löwdin's method, and our own script averages over energy, so counts and shares are approximate.", "A shell's centre is the mean energy of the middle 80% of its filled states, over all its element's atoms, and its marks are the means around their 10% and 90% points. Its count includes its share of the bonds, so a formally empty shell has one too.", "Energies are from the Fermi level, and states are counted down to −17 eV. A shell may have gaps between its marks, so its centre is a mean and needn't be a level. Weight in a distant band can pull a mark far out, and the centre too.", "Densities of states are of both spins, and are converged to about 5%, except beside narrow peaks and in dips. Those at the Fermi level are averaged over about 0.1 eV, so beside a steep edge they take in its tail.", "The rest of the states lies in shells that aren't named, such as most elements' outer s, or in no orbital, as between the atoms. Most metals' empty p shells aren't projected on, so their neighbours' counts and shares take in part of that weight.", "The d shells of Y and Sc are wide enough to take in part of the neighbours' states, so their weight in the filled states and at the Fermi level can be too high."], "values": {"filled_shells": {"Y 4d": {"electrons_per_atom": 2.1, "centre_eV": null, "lower_mark_eV": null, "upper_mark_eV": -1.3}, "Sc 3d": {"electrons_per_atom": 1.7, "centre_eV": null, "lower_mark_eV": null, "upper_mark_eV": -1.2}, "P 3p": {"electrons_per_atom": 4.1, "centre_eV": -2.42, "lower_mark_eV": -3.9, "upper_mark_eV": -1.2}}, "states_at_the_fermi_level_per_eV_per_atom": 0.095, "mean_states_per_eV_per_atom_in_ranges_from_the_fermi_level": {"−1.5 to 0 eV": 0.34, "−0.3 to 0 eV": 0.091, "0 to 0.3 eV": 0.098, "0 to 1.5 eV": 0.21}, "shares_at_the_fermi_level_percent": {"P 3p": 42, "Sc 3d": 36, "Y 4d": 18, "the rest": 4}, "states_at_the_fermi_level_per_eV_per_atom_of_its_element": {"Y 4d": 0.1, "Sc 3d": 0.1, "P 3p": 0.08}}, "structure": {"cell": {"a": 3.847, "b": 5.467, "c": 11.537}, "sites": [["Y", "2a", 0, 0, 0], ["Sc", "4i", 0, 0, 0.3344], ["P", "2d", 0.5, 0, 0.5], ["P", "4j", 0.5, 0, 0.1751]], "relaxed_in": "r²SCAN", "starting_structure": "a calculated one from the Alexandria database"}, "ground_state": {"method": "r²SCAN", "program": "our DFT code", "energy_above_hull_meV_per_atom": 31, "magnetic_order": "none"}, "notes_on_the_results": {"notes": ["Part of Y 4d lies far down, among the s bands, which pull its lower mark down to −9.7 eV, and can pull its centre too, which comes out at −3.24 eV, so neither is given as a value.", "Part of Sc 3d lies far down, among the s bands, which pull its lower mark down to −7.2 eV, and can pull its centre too, which comes out at −2.42 eV, so neither is given as a value.", "Within 1.5 eV of the Fermi level the density of states, per eV and atom and averaged over about 0.1 eV, is highest (0.87) at the lower end of that range. Within 1.5 eV of the Fermi level it is lowest (0.091) at −0.10 eV."]}, "run_times": {"this_property": ["Our DFT code, r²SCAN single point with density of states (6 atoms, 10×10×10 k-mesh, 18×18×18 k-mesh for the density of states): 40 s on 16 vCPUs (Intel Xeon)."]}}